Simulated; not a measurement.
{"material": "amorphous Si₈₀H₁₅C₅ at 2.215 g/cm³", "family": "covalent amorphous films", "design": {"base": "Si", "second": "C", "second_percent": 5, "third": "H", "third_percent": 15, "fourth": null, "fourth_percent": 0, "packing": 97}, "nominal_atomic_percent": {"C": 5.0, "H": 15.0, "Si": 80.0}, "method": "One cell of this glass, which learned potentials quenched from the melt and DFT then relaxed. One cell's values scatter about the glass's. Springs hindered gas molecules from forming while it was hot, and where there is Si they also hinder any O from bonding to C or H. The density is an input. So fast a quench leaves far more dangling bonds than a real film has, and the composition may really crystallise or unmix. VASP then calculated the cells in r²SCAN+rVV10 at one k-point, without spin. A cell counts as relaxed if no force is over 0.15 eV/Å. A learned potential proposes how the ions follow a strain or a field, and directions in which it slides are pinned. That can leave one cell's modulus a fifth too high. The moduli are Voigt's averages, an upper bound. Neighbours are counted within 0.4 Å of the sum of their covalent radii but not across four-membered rings, and their means are over the atoms other than hydrogen. The mean bond length averages each kind of bond's median, and leaves out bonds to hydrogen. The formation energy is from the elements' crystals and molecules, whose runs had their own cutoff and k-meshes, with no correction. The electrons' responses are plain r²SCAN's. The spectrum is of independent electrons on a finer mesh, with the empty bands raised by HSE06's shift. The index is at 633 nm, from ε∞ in a finite field, with that spectrum's dispersion. A defect's absorption can pull a cell's index below √ε∞.", "check_against_measurements": {"summary": "Against measurements on deposited films, at their measured densities, this method's mean error, and its root-mean-square error in a change, were: Young's modulus 15% high and 31% (9 cases, and 4 with no value); index 31% high and 76% (10 cases, and 7 with no value); dielectric constant κ 4% low and 23% (13 cases, and 1 with no value). Over amorphous materials of all sorts, they were 1% high and 2% for 50 bond lengths, and 1% high and 13% for 53 coordination numbers. The index did no better than predicting no change. No formation energy or thermal conductivity was compared.", "properties": {"Young's modulus": {"bar": "missed, with an error in a change of 31%, against a bar of 22% and 143% for predicting no change", "least_change_taken_as_resolved": "37%"}, "dielectric constant κ": {"bar": "missed, with an error in a change of 23%, against a bar of 15% and 40% for predicting no change", "least_change_taken_as_resolved": "27%"}, "mean bond length": {"bar": "missed, with an error in a change of 2.7% among films, against a bar of 2% and 22% for predicting no change", "least_change_taken_as_resolved": "4%"}, "mean coordination number": {"bar": "missed, with an error in a change of 13% (15% among films), against a bar of 10% and 69% for predicting no change", "least_change_taken_as_resolved": "17%"}}, "failed": {"refractive index": "an error in a change of 76%, against a bar of 3.5% and 18% for predicting no change"}}, "atoms_in_the_cell": {"C": 6, "H": 16, "Si": 88}, "density_g_per_cm3": 2.215, "youngs_modulus_gpa": 102.595, "mean_coordination": 3.979, "mean_bond_length_angstrom": 2.331, "formation_energy_ev_per_atom": 0.223, "pressure_gpa": 0.459, "bulk_modulus_gpa": 65.778, "shear_modulus_gpa": 41.367, "failures": [], "structure_from_the_learned_potential": {"cubic_cell_side_angstrom": 12.427, "positions_angstrom": {"C": [[2.783, 8.425, 2.917], [1.602, 4.309, 7.099], [2.985, 5.012, 3.941], [3.173, 3.56, 4.377], [11.957, 1.805, 7.545], [5.658, 1.322, 5.938]], "H": [[1.934, 5.302, 3.848], [3.862, 2.678, 1.863], [5.358, 2.179, 3.536], [5.328, 0.507, 5.296], [5.669, 8.131, 5.09], [3.642, 7.792, 3.126], [6.052, 5.244, 4.818], [3.441, 5.193, 2.961], [4.246, 3.438, 4.564], [2.806, 12.228, 4.684], [6.438, 0.935, 6.595], [3.472, 5.705, 4.632], [2.859, 8.811, 1.901], [2.778, 9.26, 3.614], [1.863, 7.85, 3.021], [6.121, 2.096, 5.333]], "Si": [[8.788, 3.876, 5.399], [10.808, 8.319, 11.05], [9.516, 9.38, 2.105], [7.377, 0.603, 9.967], [12.13, 9.224, 7.77], [5.571, 3.498, 8.282], [2.429, 2.956, 6.034], [8.177, 11.143, 5.136], [4.246, 7.182, 11.982], [5.345, 10.511, 10.801], [1.855, 11.648, 7.137], [5.755, 11.74, 8.832], [11.655, 0.611, 4.503], [11.617, 6.339, 6.31], [11.254, 4.584, 11.758], [9.585, 1.714, 5.002], [10.982, 5.362, 8.399], [0.207, 8.84, 0.095], [4.325, 2.035, 7.034], [3.613, 0.308, 8.342], [7.867, 10.667, 1.106], [8.703, 0.417, 1.237], [9.511, 7.075, 1.613], [10.542, 11.161, 5.422], [7.883, 9.258, 3.873], [2.406, 4.943, 8.731], [6.086, 1.15, 2.774], [7.87, 5.409, 10.979], [11.799, 7.391, 9.172], [4.666, 8.482, 10.041], [2.805, 2.446, 2.896], [7.935, 4.165, 0.624], [7.017, 2.019, 0.858], [8.517, 9.616, 8.218], [11.18, 11.816, 9.975], [8.7, 5.426, 8.737], [10.163, 3.6, 1.201], [6.063, 9.792, 2.443], [10.629, 2.63, 10.533], [4.691, 5.583, 8.605], [0.754, 1.146, 6.247], [12.25, 1.39, 9.349], [8.084, 7.394, 7.621], [9.792, 6.446, 11.834], [1.46, 6.102, 6.505], [11.563, 4.253, 2.947], [7.054, 9.303, 11.871], [2.629, 0.067, 3.218], [8.339, 7.391, 5.245], [11.106, 4.281, 5.271], [11.498, 6.576, 2.675], [6.685, 10.559, 6.998], [10.635, 7.504, 4.651], [1.827, 6.929, 12.069], [1.282, 10.359, 9.011], [8.889, 9.587, 10.528], [7.832, 3.647, 7.603], [0.582, 10.775, 11.165], [1.173, 9.62, 5.978], [2.732, 8.603, 8.818], [5.981, 7.858, 1.027], [10.523, 1.494, 0.195], [0.347, 1.206, 0.833], [12.202, 3.656, 7.246], [2.832, 8.103, 6.535], [9.109, 11.839, 11.075], [8.146, 0.484, 3.645], [1.948, 0.111, 11.872], [2.078, 1.319, 9.922], [10.216, 1.062, 7.263], [5.125, 8.78, 6.32], [0.327, 12.14, 2.593], [7.421, 5.478, 4.26], [7.408, 6.066, 1.962], [8.905, 2.066, 8.947], [5.803, 7.554, 8.149], [0.946, 3.274, 1.779], [1.193, 4.621, 12.264], [11.866, 9.943, 2.144], [2.561, 3.497, 10.559], [4.271, 12.04, 12.283], [5.749, 1.354, 11.52], [11.843, 9.469, 4.431], [4.66, 11.737, 2.196], [4.906, 3.286, 10.58], [5.472, 5.51, 10.871], [10.458, 10.902, 7.803], [1.536, 6.871, 9.732]]}}, "structure_relaxed_by_dft": {"cubic_cell_side_angstrom": 12.427, "positions_angstrom": {"C": [[2.81, 8.508, 2.871], [1.61, 4.29, 7.123], [2.892, 5.034, 3.958], [3.133, 3.574, 4.368], [11.953, 1.777, 7.587], [5.67, 1.307, 5.937]], "H": [[1.826, 5.29, 3.891], [3.871, 2.656, 1.841], [5.25, 2.203, 3.576], [5.344, 0.492, 5.283], [5.66, 8.094, 5.011], [3.65, 7.848, 3.099], [6.078, 5.156, 4.798], [3.325, 5.252, 2.971], [4.211, 3.48, 4.565], [2.819, 12.271, 4.712], [6.43, 0.911, 6.62], [3.372, 5.725, 4.663], [2.923, 8.892, 1.854], [2.812, 9.346, 3.571], [1.868, 7.958, 2.954], [6.152, 2.087, 5.35]], "Si": [[8.835, 3.871, 5.392], [10.815, 8.325, 11.052], [9.54, 9.394, 2.067], [7.384, 0.556, 9.98], [12.077, 9.305, 7.809], [5.587, 3.474, 8.269], [2.409, 2.937, 6.025], [8.141, 11.126, 5.149], [4.254, 7.177, 11.945], [5.342, 10.507, 10.802], [1.852, 11.638, 7.157], [5.744, 11.729, 8.827], [11.631, 0.616, 4.508], [11.635, 6.339, 6.31], [11.257, 4.568, 11.753], [9.571, 1.687, 5.03], [10.985, 5.359, 8.408], [0.212, 8.836, 0.104], [4.319, 2.028, 7.015], [3.62, 0.301, 8.33], [7.938, 10.711, 1.043], [8.726, 0.437, 1.382], [9.552, 7.077, 1.623], [10.521, 11.135, 5.354], [7.924, 9.245, 3.864], [2.446, 4.922, 8.745], [6.044, 1.217, 2.821], [7.886, 5.437, 10.976], [11.758, 7.432, 9.152], [4.675, 8.495, 9.994], [2.804, 2.449, 2.878], [7.959, 4.168, 0.61], [7.028, 2.031, 0.909], [8.528, 9.579, 8.168], [11.174, 11.772, 10.044], [8.695, 5.427, 8.733], [10.172, 3.574, 1.209], [6.137, 9.832, 2.415], [10.628, 2.587, 10.581], [4.719, 5.569, 8.585], [0.732, 1.131, 6.258], [12.246, 1.347, 9.387], [8.1, 7.373, 7.57], [9.816, 6.449, 11.844], [1.476, 6.107, 6.581], [11.546, 4.238, 2.962], [7.071, 9.311, 11.872], [2.627, 0.075, 3.237], [8.341, 7.352, 5.206], [11.166, 4.272, 5.285], [11.573, 6.577, 2.682], [6.646, 10.525, 6.992], [10.645, 7.491, 4.651], [1.818, 6.925, 12.016], [1.279, 10.364, 9.045], [8.878, 9.51, 10.466], [7.859, 3.634, 7.598], [0.607, 10.766, 11.208], [1.116, 9.623, 5.998], [2.727, 8.617, 8.798], [5.969, 7.871, 1.021], [10.506, 1.452, 0.246], [0.348, 1.224, 0.838], [12.186, 3.624, 7.283], [2.828, 8.142, 6.516], [9.084, 11.734, 11.085], [8.075, 0.503, 3.714], [1.963, 0.121, 11.895], [2.092, 1.31, 9.92], [10.2, 1.039, 7.296], [5.12, 8.739, 6.243], [0.321, 12.161, 2.601], [7.439, 5.429, 4.227], [7.434, 6.082, 1.939], [8.898, 2.053, 8.984], [5.812, 7.546, 8.106], [0.941, 3.285, 1.782], [1.193, 4.617, 12.27], [11.875, 9.972, 2.122], [2.587, 3.484, 10.583], [4.288, 12.041, 12.304], [5.786, 1.335, 11.551], [11.821, 9.462, 4.395], [4.687, 11.755, 2.228], [4.955, 3.266, 10.587], [5.489, 5.51, 10.851], [10.399, 10.966, 7.73], [1.5, 6.88, 9.665]]}}, "run_times": ["melt and quenches on learned NEPs in LAMMPS, and an anneal on PET-MAD-S 1.6, 6 runs (110 to 115 atoms): 5,426 to 6,006 s each on 4 vCPUs (AMD EPYC).", "r²SCAN+rVV10 relaxation in VASP, 6 runs (110 to 115 atoms): 467 to 997 s each on 16 vCPUs (AMD EPYC, Intel Xeon).", "r²SCAN response to a field in VASP, 4 runs (110 to 115 atoms): 1,553 to 2,726 s each on 16 vCPUs (AMD EPYC).", "r²SCAN+rVV10 force constants in VASP, 4 runs (110 to 115 atoms): 657 to 1,282 s each on 16 vCPUs (AMD EPYC).", "r²SCAN+rVV10 elastic constants in VASP, 6 runs (110 to 115 atoms): 757 to 1,600 s each on 16 vCPUs (AMD EPYC, Intel Xeon).", "HSE06 levels in VASP, 4 runs (110 to 115 atoms): 99 to 153 s each on 16 vCPUs (AMD EPYC, Intel Xeon).", "r²SCAN optical spectrum in VASP, 4 runs (110 to 115 atoms): 728 to 1,212 s each on 16 vCPUs (AMD EPYC)."]}